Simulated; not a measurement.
{"formula": "YFeB4", "space_group": "Pbam", "property": "orbital make-up of the electronic states", "method": {"name": "r²SCAN, with Löwdin's projections of the states", "program": "our DFT code", "known_error": "In our tests on 61 crystals, our DFT code and VASP agreed within 0.05 eV on a centre and 1 point on a share nine times in ten, but another choice of orbitals often changes a share by 10 to 60% of itself, and typically moves a centre by 0.1 eV, or by 0.3 for an early metal's d and 0.7 for a metal's p."}, "notes": ["Our DFT code projects the states on free atoms' orbitals, made orthogonal by Löwdin's method, and our own script averages over energy, so counts and shares are approximate.", "A shell's centre is the mean energy of the middle 80% of its filled states, over all its element's atoms, and its marks are the means around their 10% and 90% points. Its count includes its share of the bonds, so a formally empty shell has one too.", "Energies are from the Fermi level, and states are counted down to −12 eV, or −17 for Y 4d and B 2p. A shell may have gaps between its marks, so its centre is a mean and needn't be a level. Weight in a distant band can pull a mark far out, and the centre too.", "Densities of states are of both spins, and are converged to about 5%, except beside narrow peaks and in dips. Those at the Fermi level are averaged over about 0.1 eV, so beside a steep edge they take in its tail.", "The rest of the states lies in shells that aren't named, such as most elements' outer s, or in no orbital, as between the atoms. Most metals' empty p shells aren't projected on, so their neighbours' counts and shares take in part of that weight.", "The d shell of Y is wide enough to take in part of the neighbours' states, so its weight in the filled states and at the Fermi level can be too high.", "The remaining notes are on the crystal's structure and ground state.", "r²SCAN can give a metal moments that are too large, or that the real one lacks, and can choose the wrong order."], "caution": "The crystal's structure or ground state is in some doubt; see the notes after the results.", "structure": {"cell": {"a": 5.894, "b": 11.407, "c": 3.418}, "sites": [["Y", "4g", 0.1266, 0.15, 0], ["Fe", "4g", 0.1275, 0.4155, 0], ["B", "4h", 0.0228, 0.6907, 0.5], ["B", "4h", 0.1125, 0.5465, 0.5], ["B", "4h", 0.1395, 0.9675, 0.5], ["B", "4h", 0.2189, 0.8166, 0.5]], "relaxed_in": "r²SCAN", "starting_structure": "a calculated one from the Materials Project"}, "values": {"filled_shells": {"Y 4d": {"electrons_per_atom": 2.0, "centre_eV": -4.23, "lower_mark_eV": -9.7, "upper_mark_eV": -1.2}, "Fe 3d": {"electrons_per_atom": 6.7, "centre_eV": -2.51, "lower_mark_eV": -5.1, "upper_mark_eV": -0.7}, "B 2p": {"electrons_per_atom": 2.5, "centre_eV": -4.53, "lower_mark_eV": -9.4, "upper_mark_eV": -1.7}}, "states_at_the_fermi_level_per_eV_per_atom": 0.2, "mean_states_per_eV_per_atom_in_ranges_from_the_fermi_level": {"−1.5 to 0 eV": 0.31, "−0.3 to 0 eV": 0.23, "0 to 0.3 eV": 0.16, "0 to 1.5 eV": 0.33}, "shares_at_the_fermi_level_percent": {"Fe 3d": 51, "B 2p": 33, "Y 4d": 13, "the rest": 4}, "states_at_the_fermi_level_per_eV_per_atom_of_its_element": {"Y 4d": 0.15, "Fe 3d": 0.6, "B 2p": 0.098}}, "ground_state": {"method": "r²SCAN", "program": "our DFT code", "energy_above_hull_meV_per_atom": 0, "magnetic_order": "antiferromagnetic", "kind_of_order_is_decided_in_this_method": false}, "notes_on_the_results": {"notes": ["Within 1.5 eV of the Fermi level the density of states, per eV and atom and averaged over about 0.1 eV, is highest (0.49) at +0.55 eV. Within 1.5 eV of the Fermi level it is lowest (0.15) at +0.20 eV.", "The remaining notes are on the crystal's structure and ground state.", "The magnetic order is undecided, since the lowest states are too close to rank with confidence."]}, "run_times": {"this_property": ["Our DFT code, r²SCAN single point with density of states (24 atoms, 180 k-points, 1,254-point k-mesh for the density of states, spin-polarised): 2.1 min on 16 vCPUs (AMD EPYC)."]}}